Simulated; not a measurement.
{"formula": "Zr9O2N4", "space_group": "P-3c1", "property": "plasma frequency and Fermi velocity", "method": {"name": "r²SCAN", "program": "The DFT code and BoltzTraP2 26.3.1", "known_error": "In our tests on 28 metals, its plasma frequencies missed the measured ones by 13% in the median and were mostly too high, most of all in the magnets Fe and FeSn, at 1.7 and 2.6 times the measured."}, "notes": ["BoltzTraP2 interpolated the bands from 1103 irreducible k-points. The sums over the Fermi surface are at 300 K, without spin–orbit coupling. The plasma frequency is Drude's, unscreened. All electrons are taken to have one mean free path λ, which isn't calculated. Correlations that make electrons heavier are left out."], "values": {"plasma_frequency_eV": 2.67, "rms_fermi_velocity_1e5_m_per_s": 3.33, "resistivity_times_mean_free_path_1e-16_ohm_m2": 23.9, "lowest_plasma_frequency_eV": 2.47, "highest_plasma_frequency_eV": 3.02, "resistivity_times_mean_free_path_along_best_axis_1e-16_ohm_m2": 18.7, "resistivity_times_mean_free_path_along_worst_axis_1e-16_ohm_m2": 27.8}, "structure": {"cell": {"a": 5.649, "c": 15.674}, "sites": [["Zr", "6f", 0.3325, 0, 0.25], ["Zr", "12g", 0.0076, 0.344, 0.5828], ["O", "4c", 0, 0, 0.1633], ["N", "4d", "1/3", "2/3", 0.1722], ["N", "4d", "1/3", "2/3", 0.4954]], "relaxed_in": "r²SCAN", "starting_structure": "a calculated one from the Alexandria database"}, "ground_state": {"method": "r²SCAN", "program": "dft", "energy_above_hull_meV_per_atom": 29, "magnetic_order": "none"}, "notes_on_the_results": {"notes": ["The plasma frequency is 2.47 eV in the ab plane and 3.02 along c, with a root mean square of 2.67. On their own k-mesh, these sums have 0.35 states per eV and atom at the Fermi level.", "The resistivity times λ is 27.8 × 10⁻¹⁶ Ω m² in the ab plane and 18.7 along c, with a harmonic mean of 23.9."]}, "run_times": {"this_property": ["r²SCAN single point with band energies, 10 runs (30 atoms, 144 k-points): from 21 s (bands at 25 k-points) to 2.1 min (bands at 552 k-points) on 16 vCPUs (AMD EPYC), summing to 12 min.", "BoltzTraP2, band interpolation and Boltzmann transport, 5 runs (30 atoms, 10 bands): from 3 s (25 irreducible k-points) to 12 s (1,103 irreducible k-points) on 4 vCPUs (AMD EPYC), summing to 26 s.", "Together these used 3.2 vCPU-hours."]}}